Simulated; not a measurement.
{"formula": "CsCaCl3", "space_group": "Pm-3m", "property": "the gap and the moments in a hybrid functional", "method": {"name": "a hybrid functional, starting from the crystal as relaxed in r²SCAN+rVV10", "program": "dft", "settings": {"hybrid": "r2SCAN0"}, "run_in": "r²SCAN0", "as_run": ["The DFT code calculated the crystal as relaxed in r²SCAN+rVV10, with no atom moved, in r²SCAN0, which has 25% exact exchange at every range, with the rest of exchange and correlation from r²SCAN."], "in_general": "Bands and any moments are made self-consistent in the hybrid from the ground state's magnetic order, with atoms held and without spin–orbit coupling. The less a crystal screens, the more exact exchange it needs. In our tests against 125 nonmagnetic solids' measured gaps, HSE06 was mostly nearer where PBE0 gave under 5 eV, which averaged 0.5 too wide. PBE0 was nearer above. Beyond 6.5 eV both fell short. The DFT code gives the levels and the moments, and our own scripts find the band edges among them."}, "notes": ["The DFT code calculated the crystal as relaxed in r²SCAN+rVV10, with no atom moved, in r²SCAN0, which has 25% exact exchange at every range, with the rest of exchange and correlation from r²SCAN."], "structure": {"cell": {"a": 5.367}, "sites": [["Cs", "1a", 0, 0, 0], ["Ca", "1b", 0.5, 0.5, 0.5], ["Cl", "3c", 0, 0.5, 0.5]], "relaxed_in": "r²SCAN+rVV10", "starting_structure": "the ideal cubic perovskite, at the Materials Project's calculated volume"}, "values": {"band_gap_by_r²SCAN0_in_eV": 7.99}, "notes_on_the_results": {"notes": ["Band gap (r²SCAN0): 7.99 eV, indirect, from R to Γ. The least direct gap is 8.20 eV, at Γ. r²SCAN+rVV10's own gap is 6.11 eV, and its least direct gap is 6.32 eV."]}, "run_times": {"this_calculation": ["r²SCAN0 single point (5 atoms, 32 k-points): 4 s on 16 vCPUs (AMD EPYC)."]}}